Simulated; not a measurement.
{"formula": "Zr3N4", "space_group": "Pnma", "property": "shifts of the vibrations at Γ with pressure", "method": {"name": "harmonic modes at Γ, from force constants by perturbation theory in r²SCAN, in cells with 2% less and more volume, with the shape and atoms relaxed", "program": "The DFT code, with our own scripts for the modes and their slopes", "known_error": "In our tests on 14 insulators without moments, half of 62 measured slopes, all under 10 cm⁻¹ per GPa, were met within 0.4, and nine in ten within 1.1."}, "notes": ["A Grüneisen parameter is −d ln ν/d ln V, and a slope is that times the frequency over the bulk modulus, both at zero pressure and 0 K.", "In our tests, two codes' Grüneisen parameters differed by up to 0.15 for lines above 170 cm⁻¹, and mostly by up to 0.4 for those from 90 to 150, and none under 90 was compared. For a line near 90 cm⁻¹ that pressure softens fast, they were −5.9 and −4.4.", "Polar modes are taken at their transverse frequencies.", "The remaining notes are on the crystal's structure and ground state.", "The gap in r²SCAN is typically 20 to 30% too narrow, by our tests."], "values": {"highest_mode_slope_cm-1_per_GPa": 5.4, "highest_mode_gruneisen_parameter": 1.36, "least_gruneisen_parameter_of_modes_from_50_cm-1": -1.5, "modes": [{"frequency_cm-1": 61, "symmetry": "B1g", "allowed_in": "Raman", "gruneisen_parameter": 7.4, "slope_cm-1_per_GPa": 2.3, "kinetic_energy_and_motion": "Zr 94%"}, {"frequency_cm-1": 70, "symmetry": "Au", "allowed_in": "neither Raman nor infrared", "gruneisen_parameter": 6.1, "slope_cm-1_per_GPa": 2.2, "kinetic_energy_and_motion": "Zr 89%"}, {"frequency_cm-1": 85, "symmetry": "B1u", "allowed_in": "infrared", "gruneisen_parameter": -1.5, "slope_cm-1_per_GPa": -0.6, "kinetic_energy_and_motion": "Zr 90%"}, {"frequency_cm-1": 93, "symmetry": "B2u", "allowed_in": "infrared", "gruneisen_parameter": 3.9, "slope_cm-1_per_GPa": 1.8, "kinetic_energy_and_motion": "Zr 91%"}, {"frequency_cm-1": 94, "symmetry": "B3g", "allowed_in": "Raman", "gruneisen_parameter": 5.3, "slope_cm-1_per_GPa": 2.5, "kinetic_energy_and_motion": "Zr 98%"}, {"frequency_cm-1": 97, "symmetry": "Au", "allowed_in": "neither Raman nor infrared", "gruneisen_parameter": 4.0, "slope_cm-1_per_GPa": 2.0, "kinetic_energy_and_motion": "Zr 96%"}, {"frequency_cm-1": 105, "symmetry": "B3u", "allowed_in": "infrared", "gruneisen_parameter": -0.2, "slope_cm-1_per_GPa": -0.1, "kinetic_energy_and_motion": "Zr 82%, N 18%"}, {"frequency_cm-1": 111, "symmetry": "Ag", "allowed_in": "Raman", "gruneisen_parameter": 0.6, "slope_cm-1_per_GPa": 0.3, "kinetic_energy_and_motion": "Zr 92%"}, {"frequency_cm-1": 112, "symmetry": "Au", "allowed_in": "neither Raman nor infrared", "gruneisen_parameter": 1.9, "slope_cm-1_per_GPa": 1.1, "kinetic_energy_and_motion": "Zr 94%"}, {"frequency_cm-1": 116, "symmetry": "B3g", "allowed_in": "Raman", "gruneisen_parameter": 3.8, "slope_cm-1_per_GPa": 2.2, "kinetic_energy_and_motion": "Zr 96%"}, {"frequency_cm-1": 121, "symmetry": "B2u", "allowed_in": "infrared", "gruneisen_parameter": 3.4, "slope_cm-1_per_GPa": 2.1, "kinetic_energy_and_motion": "Zr 98%"}, {"frequency_cm-1": 122, "symmetry": "B1g", "allowed_in": "Raman", "gruneisen_parameter": 4.8, "slope_cm-1_per_GPa": 3.0, "kinetic_energy_and_motion": "Zr 97%"}, {"frequency_cm-1": 135, "symmetry": "B3u", "allowed_in": "infrared", "gruneisen_parameter": 1.0, "slope_cm-1_per_GPa": 0.7, "kinetic_energy_and_motion": "Zr 94%"}, {"frequency_cm-1": 135, "symmetry": "B2g", "allowed_in": "Raman", "gruneisen_parameter": 2.1, "slope_cm-1_per_GPa": 1.5, "kinetic_energy_and_motion": "Zr 94%"}, {"frequency_cm-1": 136, "symmetry": "Ag", "allowed_in": "Raman", "gruneisen_parameter": 2.1, "slope_cm-1_per_GPa": 1.4, "kinetic_energy_and_motion": "Zr 90%"}, {"frequency_cm-1": 137, "symmetry": "Ag", "allowed_in": "Raman", "gruneisen_parameter": 1.4, "slope_cm-1_per_GPa": 1.0, "kinetic_energy_and_motion": "Zr 97%"}, {"frequency_cm-1": 147, "symmetry": "B1u", "allowed_in": "infrared", "gruneisen_parameter": 2.9, "slope_cm-1_per_GPa": 2.1, "kinetic_energy_and_motion": "Zr 96%"}, {"frequency_cm-1": 157, "symmetry": "B2g", "allowed_in": "Raman", "gruneisen_parameter": 0.7, "slope_cm-1_per_GPa": 0.6, "kinetic_energy_and_motion": "Zr 96%"}, {"frequency_cm-1": 167, "symmetry": "B3g", "allowed_in": "Raman", "gruneisen_parameter": 0.8, "slope_cm-1_per_GPa": 0.7, "kinetic_energy_and_motion": "Zr 96%"}, {"frequency_cm-1": 168, "symmetry": "B1g", "allowed_in": "Raman", "gruneisen_parameter": 1.1, "slope_cm-1_per_GPa": 0.9, "kinetic_energy_and_motion": "Zr 95%"}, {"frequency_cm-1": 174, "symmetry": "B1u", "allowed_in": "infrared", "gruneisen_parameter": 1.27, "slope_cm-1_per_GPa": 1.1, "kinetic_energy_and_motion": "Zr 83%, N 17%"}, {"frequency_cm-1": 203, "symmetry": "B2g", "allowed_in": "Raman", "gruneisen_parameter": 0.18, "slope_cm-1_per_GPa": 0.2, "kinetic_energy_and_motion": "Zr 84%, N 16%"}, {"frequency_cm-1": 204, "symmetry": "Ag", "allowed_in": "Raman", "gruneisen_parameter": 2.0, "slope_cm-1_per_GPa": 2.1, "kinetic_energy_and_motion": "Zr 88%"}, {"frequency_cm-1": 206, "symmetry": "B3u", "allowed_in": "infrared", "gruneisen_parameter": 1.96, "slope_cm-1_per_GPa": 2.1, "kinetic_energy_and_motion": "Zr 86%"}, {"frequency_cm-1": 217, "symmetry": "B2g", "allowed_in": "Raman", "gruneisen_parameter": 2.44, "slope_cm-1_per_GPa": 2.7, "kinetic_energy_and_motion": "Zr 88%"}, {"frequency_cm-1": 222, "symmetry": "Ag", "allowed_in": "Raman", "gruneisen_parameter": 0.21, "slope_cm-1_per_GPa": 0.2, "kinetic_energy_and_motion": "Zr 56%, N 44%"}, {"frequency_cm-1": 235, "symmetry": "B3u", "allowed_in": "infrared", "gruneisen_parameter": 2.35, "slope_cm-1_per_GPa": 2.8, "kinetic_energy_and_motion": "Zr 71%, N 29%"}, {"frequency_cm-1": 247, "symmetry": "B2g", "allowed_in": "Raman", "gruneisen_parameter": 1.04, "slope_cm-1_per_GPa": 1.3, "kinetic_energy_and_motion": "Zr 88%"}, {"frequency_cm-1": 250, "symmetry": "B2u", "allowed_in": "infrared", "gruneisen_parameter": 4.97, "slope_cm-1_per_GPa": 6.3, "kinetic_energy_and_motion": "N 87%; stretches Zr–N"}, {"frequency_cm-1": 257, "symmetry": "B3u", "allowed_in": "infrared", "gruneisen_parameter": 0.77, "slope_cm-1_per_GPa": 1.0, "kinetic_energy_and_motion": "Zr 74%, N 26%"}, {"frequency_cm-1": 261, "symmetry": "B1u", "allowed_in": "infrared", "gruneisen_parameter": 0.53, "slope_cm-1_per_GPa": 0.7, "kinetic_energy_and_motion": "Zr 84%, N 16%"}, {"frequency_cm-1": 273, "symmetry": "B1u", "allowed_in": "infrared", "gruneisen_parameter": 1.91, "slope_cm-1_per_GPa": 2.6, "kinetic_energy_and_motion": "Zr 71%, N 29%"}, {"frequency_cm-1": 285, "symmetry": "B2g", "allowed_in": "Raman", "gruneisen_parameter": 1.66, "slope_cm-1_per_GPa": 2.4, "kinetic_energy_and_motion": "Zr 71%, N 29%"}, {"frequency_cm-1": 287, "symmetry": "Ag", "allowed_in": "Raman", "gruneisen_parameter": 2.83, "slope_cm-1_per_GPa": 4.1, "kinetic_energy_and_motion": "Zr 53%, N 47%"}, {"frequency_cm-1": 291, "symmetry": "Au", "allowed_in": "neither Raman nor infrared", "gruneisen_parameter": 2.99, "slope_cm-1_per_GPa": 4.4, "kinetic_energy_and_motion": "N 95%; stretches Zr–N"}, {"frequency_cm-1": 311, "symmetry": "B3u", "allowed_in": "infrared", "gruneisen_parameter": 1.67, "slope_cm-1_per_GPa": 2.6, "kinetic_energy_and_motion": "Zr 59%, N 41%"}, {"frequency_cm-1": 312, "symmetry": "B2g", "allowed_in": "Raman", "gruneisen_parameter": 1.48, "slope_cm-1_per_GPa": 2.3, "kinetic_energy_and_motion": "N 59%, Zr 41%"}, {"frequency_cm-1": 313, "symmetry": "B1u", "allowed_in": "infrared", "gruneisen_parameter": 2.53, "slope_cm-1_per_GPa": 4.0, "kinetic_energy_and_motion": "N 81%, Zr 19%; stretches Zr–N"}, {"frequency_cm-1": 330, "symmetry": "B3g", "allowed_in": "Raman", "gruneisen_parameter": 2.89, "slope_cm-1_per_GPa": 4.9, "kinetic_energy_and_motion": "N 98%; stretches Zr–N"}, {"frequency_cm-1": 337, "symmetry": "Ag", "allowed_in": "Raman", "gruneisen_parameter": 1.93, "slope_cm-1_per_GPa": 3.3, "kinetic_energy_and_motion": "N 61%, Zr 39%"}, {"frequency_cm-1": 344, "symmetry": "B3u", "allowed_in": "infrared", "gruneisen_parameter": 1.49, "slope_cm-1_per_GPa": 2.6, "kinetic_energy_and_motion": "N 83%, Zr 17%; stretches Zr–N"}, {"frequency_cm-1": 355, "symmetry": "B1u", "allowed_in": "infrared", "gruneisen_parameter": 2.17, "slope_cm-1_per_GPa": 3.9, "kinetic_energy_and_motion": "N 67%, Zr 33%"}, {"frequency_cm-1": 358, "symmetry": "B1g", "allowed_in": "Raman", "gruneisen_parameter": 2.05, "slope_cm-1_per_GPa": 3.7, "kinetic_energy_and_motion": "N 97%; stretches Zr–N"}, {"frequency_cm-1": 380, "symmetry": "Ag", "allowed_in": "Raman", "gruneisen_parameter": 0.64, "slope_cm-1_per_GPa": 1.2, "kinetic_energy_and_motion": "Zr 60%, N 40%"}, {"frequency_cm-1": 386, "symmetry": "B1g", "allowed_in": "Raman", "gruneisen_parameter": 2.62, "slope_cm-1_per_GPa": 5.1, "kinetic_energy_and_motion": "N 96%; stretches Zr–N"}, {"frequency_cm-1": 400, "symmetry": "B1u", "allowed_in": "infrared", "gruneisen_parameter": 0.3, "slope_cm-1_per_GPa": 0.6, "kinetic_energy_and_motion": "N 81%, Zr 19%"}, {"frequency_cm-1": 401, "symmetry": "B2g", "allowed_in": "Raman", "gruneisen_parameter": 1.52, "slope_cm-1_per_GPa": 3.1, "kinetic_energy_and_motion": "N 98%; stretches Zr–N"}, {"frequency_cm-1": 403, "symmetry": "Au", "allowed_in": "neither Raman nor infrared", "gruneisen_parameter": 2.96, "slope_cm-1_per_GPa": 6.0, "kinetic_energy_and_motion": "N 97%; stretches Zr–N"}, {"frequency_cm-1": 425, "symmetry": "B3g", "allowed_in": "Raman", "gruneisen_parameter": 2.29, "slope_cm-1_per_GPa": 5.0, "kinetic_energy_and_motion": "N 99%; stretches Zr–N"}, {"frequency_cm-1": 426, "symmetry": "B2u", "allowed_in": "infrared", "gruneisen_parameter": 2.19, "slope_cm-1_per_GPa": 4.7, "kinetic_energy_and_motion": "N 98%; stretches Zr–N"}, {"frequency_cm-1": 433, "symmetry": "B3u", "allowed_in": "infrared", "gruneisen_parameter": 1.37, "slope_cm-1_per_GPa": 3.0, "kinetic_energy_and_motion": "N 91%; stretches Zr–N"}, {"frequency_cm-1": 437, "symmetry": "B2g", "allowed_in": "Raman", "gruneisen_parameter": 0.98, "slope_cm-1_per_GPa": 2.2, "kinetic_energy_and_motion": "N 91%"}, {"frequency_cm-1": 443, "symmetry": "Ag", "allowed_in": "Raman", "gruneisen_parameter": 1.17, "slope_cm-1_per_GPa": 2.6, "kinetic_energy_and_motion": "N 93%"}, {"frequency_cm-1": 452, "symmetry": "B1u", "allowed_in": "infrared", "gruneisen_parameter": 1.95, "slope_cm-1_per_GPa": 4.5, "kinetic_energy_and_motion": "N 93%; stretches Zr–N"}, {"frequency_cm-1": 468, "symmetry": "B3u", "allowed_in": "infrared", "gruneisen_parameter": 1.86, "slope_cm-1_per_GPa": 4.4, "kinetic_energy_and_motion": "N 91%; stretches Zr–N"}, {"frequency_cm-1": 490, "symmetry": "Ag", "allowed_in": "Raman", "gruneisen_parameter": 1.38, "slope_cm-1_per_GPa": 3.4, "kinetic_energy_and_motion": "N 93%; stretches Zr–N"}, {"frequency_cm-1": 490, "symmetry": "B2u", "allowed_in": "infrared", "gruneisen_parameter": 1.2, "slope_cm-1_per_GPa": 3.0, "kinetic_energy_and_motion": "N 91%; stretches Zr–N"}, {"frequency_cm-1": 501, "symmetry": "B3g", "allowed_in": "Raman", "gruneisen_parameter": 1.5, "slope_cm-1_per_GPa": 3.8, "kinetic_energy_and_motion": "N 97%; stretches Zr–N"}, {"frequency_cm-1": 504, "symmetry": "Au", "allowed_in": "neither Raman nor infrared", "gruneisen_parameter": 1.17, "slope_cm-1_per_GPa": 3.0, "kinetic_energy_and_motion": "N 94%; stretches Zr–N"}, {"frequency_cm-1": 509, "symmetry": "B1g", "allowed_in": "Raman", "gruneisen_parameter": 1.59, "slope_cm-1_per_GPa": 4.1, "kinetic_energy_and_motion": "N 98%; stretches Zr–N"}, {"frequency_cm-1": 518, "symmetry": "Au", "allowed_in": "neither Raman nor infrared", "gruneisen_parameter": 1.11, "slope_cm-1_per_GPa": 2.9, "kinetic_energy_and_motion": "N 94%; stretches Zr–N"}, {"frequency_cm-1": 529, "symmetry": "B2u", "allowed_in": "infrared", "gruneisen_parameter": 1.17, "slope_cm-1_per_GPa": 3.1, "kinetic_energy_and_motion": "N 96%; stretches Zr–N"}, {"frequency_cm-1": 541, "symmetry": "B3u", "allowed_in": "infrared", "gruneisen_parameter": 1.31, "slope_cm-1_per_GPa": 3.6, "kinetic_energy_and_motion": "N 97%; stretches Zr–N"}, {"frequency_cm-1": 558, "symmetry": "B2g", "allowed_in": "Raman", "gruneisen_parameter": 1.14, "slope_cm-1_per_GPa": 3.2, "kinetic_energy_and_motion": "N 94%"}, {"frequency_cm-1": 565, "symmetry": "Ag", "allowed_in": "Raman", "gruneisen_parameter": 1.41, "slope_cm-1_per_GPa": 4.0, "kinetic_energy_and_motion": "N 97%; stretches Zr–N"}, {"frequency_cm-1": 567, "symmetry": "Ag", "allowed_in": "Raman", "gruneisen_parameter": 0.99, "slope_cm-1_per_GPa": 2.9, "kinetic_energy_and_motion": "N 97%; stretches Zr–N"}, {"frequency_cm-1": 570, "symmetry": "B1u", "allowed_in": "infrared", "gruneisen_parameter": 1.55, "slope_cm-1_per_GPa": 4.5, "kinetic_energy_and_motion": "N 97%; stretches Zr–N"}, {"frequency_cm-1": 592, "symmetry": "B3g", "allowed_in": "Raman", "gruneisen_parameter": 1.04, "slope_cm-1_per_GPa": 3.1, "kinetic_energy_and_motion": "N 96%; stretches Zr–N"}, {"frequency_cm-1": 593, "symmetry": "B1g", "allowed_in": "Raman", "gruneisen_parameter": 1.04, "slope_cm-1_per_GPa": 3.1, "kinetic_energy_and_motion": "N 96%; stretches Zr–N"}, {"frequency_cm-1": 595, "symmetry": "B2g", "allowed_in": "Raman", "gruneisen_parameter": 1.32, "slope_cm-1_per_GPa": 4.0, "kinetic_energy_and_motion": "N 94%; stretches Zr–N"}, {"frequency_cm-1": 619, "symmetry": "B2g", "allowed_in": "Raman", "gruneisen_parameter": 0.96, "slope_cm-1_per_GPa": 3.0, "kinetic_energy_and_motion": "N 97%; stretches Zr–N"}, {"frequency_cm-1": 647, "symmetry": "B1u", "allowed_in": "infrared", "gruneisen_parameter": 1.0, "slope_cm-1_per_GPa": 3.3, "kinetic_energy_and_motion": "N 95%; stretches Zr–N"}, {"frequency_cm-1": 659, "symmetry": "B3u", "allowed_in": "infrared", "gruneisen_parameter": 1.14, "slope_cm-1_per_GPa": 3.8, "kinetic_energy_and_motion": "N 95%; stretches Zr–N"}, {"frequency_cm-1": 683, "symmetry": "B3u", "allowed_in": "infrared", "gruneisen_parameter": 1.0, "slope_cm-1_per_GPa": 3.5, "kinetic_energy_and_motion": "N 96%; stretches Zr–N"}, {"frequency_cm-1": 692, "symmetry": "B1u", "allowed_in": "infrared", "gruneisen_parameter": 1.0, "slope_cm-1_per_GPa": 3.5, "kinetic_energy_and_motion": "N 98%; stretches Zr–N"}, {"frequency_cm-1": 721, "symmetry": "B1u", "allowed_in": "infrared", "gruneisen_parameter": 0.98, "slope_cm-1_per_GPa": 3.6, "kinetic_energy_and_motion": "N 94%; stretches Zr–N"}, {"frequency_cm-1": 723, "symmetry": "Ag", "allowed_in": "Raman", "gruneisen_parameter": 0.84, "slope_cm-1_per_GPa": 3.1, "kinetic_energy_and_motion": "N 98%; stretches Zr–N"}, {"frequency_cm-1": 727, "symmetry": "B2g", "allowed_in": "Raman", "gruneisen_parameter": 0.78, "slope_cm-1_per_GPa": 2.9, "kinetic_energy_and_motion": "N 93%; stretches Zr–N"}, {"frequency_cm-1": 730, "symmetry": "B3u", "allowed_in": "infrared", "gruneisen_parameter": 1.12, "slope_cm-1_per_GPa": 4.1, "kinetic_energy_and_motion": "N 94%; stretches Zr–N"}, {"frequency_cm-1": 743, "symmetry": "Ag", "allowed_in": "Raman", "gruneisen_parameter": 1.54, "slope_cm-1_per_GPa": 5.8, "kinetic_energy_and_motion": "N 98%; stretches Zr–N"}, {"frequency_cm-1": 780, "symmetry": "B2g", "allowed_in": "Raman", "gruneisen_parameter": 1.36, "slope_cm-1_per_GPa": 5.4, "kinetic_energy_and_motion": "N 95%; stretches Zr–N"}], "bulk_modulus_GPa": 197, "percent_change_of_axes_for_1_percent_of_volume": {"a": 0.6, "b": 0.21, "c": 0.19}}, "measured": ["Measured on Zr3N4 (cubic, I-43d): bulk modulus 224 GPa.", "Measured on Zr3N4 (I-43d): bulk modulus 213 GPa (equation of state).", "Measured on Zr3N4 (cubic (c-Zr3N4), I-43d): bulk modulus 219 GPa."], "structure": {"cell": {"a": 9.797, "b": 3.282, "c": 10.817}, "sites": [["Zr", "4c", 0.0691, 0.25, 0.1249], ["Zr", "4c", 0.1069, 0.25, 0.5935], ["Zr", "4c", 0.2308, 0.25, 0.8529], ["N", "4c", 0.006, 0.25, 0.7745], ["N", "4c", 0.2624, 0.25, 0.2151], ["N", "4c", 0.3567, 0.25, 0.4819], ["N", "4c", 0.397, 0.25, 0.9723]], "relaxed_in": "r²SCAN", "starting_structure": "a calculated one from the Materials Project"}, "ground_state": {"method": "r²SCAN", "program": "dft", "energy_above_hull_meV_per_atom": 0, "magnetic_order": "none"}, "notes_on_the_results": {"notes": ["A separate calculation of its harmonic spectrum, by frozen waves, found no imaginary mode at its own wavevectors."]}, "run_times": {"this_property": ["r²SCAN relaxation in a fixed cell, 6 runs (28 atoms, 108 k-points): from 18 s to 34 s (both of those: 3 steps) on 16 vCPUs (AMD EPYC), summing to 2.7 min.", "r²SCAN DFPT Γ-point phonons with their ground state, 3 runs (28 atoms, 84 k-points): 2.3 to 2.4 min each on 16 vCPUs (AMD EPYC), summing to 7.0 min.", "Together these used 2.6 vCPU-hours."]}}